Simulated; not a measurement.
{"formula": "EuBi2", "space_group": "I4_1/amd", "property": "magnetic moments under pressure", "method": {"name": "r²SCAN+rVV10, from cells of slightly less and more volume with the shape and atoms relaxed, at 0 K", "program": "dft", "known_error": "In our tests of r²SCAN on three strongly magnetic metals, the net moment's fall with pressure was within 12% of the measured one in two of them, but three times too small in YFe₂, and in 29 crystals whose d ln m/d ln V was 1 or more, another meta-GGA found no magnetic order in half, and typically differed by a factor of two in the rest."}, "notes": ["The values leave out spin–orbit coupling.", "The remaining notes are on the crystal's structure and ground state.", "A real form can lie above another if it is made at high pressure or temperature. DFT can also misrank two forms, as r²SCAN puts rutile above anatase, and hcp Co above bcc.", "r²SCAN puts Eu's filled 4f levels too high, which narrows the gap of a compound of divalent Eu or closes it, and its volume can be 5% too small."], "caution": "The crystal's structure or ground state is in some doubt; see the notes after the results.", "values": {"log_moment_slope_with_log_volume": 0.04, "hydrostatic_bulk_modulus_GPa": 43.4}, "structure": {"origin_choice": 2, "cell": {"a": 4.675, "c": 34.303}, "sites": [["Eu", "8e", 0, 0.25, 0.3016], ["Bi", "8e", 0, 0.25, 0.1229], ["Bi", "8e", 0, 0.25, 0.7817]], "relaxed_in": "r²SCAN+rVV10", "starting_structure": "a calculated one from the Materials Project"}, "ground_state": {"method": "r²SCAN+rVV10", "program": "dft", "energy_above_hull_meV_per_atom": 9, "magnetic_order": "antiferromagnetic"}, "notes_on_the_results": {"notes": ["With 2% less and more volume (steps of 0.02 in ln V), and the shape and atoms relaxed, in the same magnetic order, the pressure changes by +0.91 and −0.83 GPa, which is a bulk modulus of 43.4 GPa. Each 1% of volume changes a by 0.25% and c by 0.49%.", "The integral of the spin density's size, which is 2.40 μB per atom, changes by −0.08% when squeezed and by +0.08% when stretched, so d ln m/d ln V is 0.04.", "The remaining notes are on the crystal's structure and ground state.", "The crystal lies 9 meV per atom above another structure of this formula, one from the Materials Project in space group Cmcm.", "r²SCAN+rVV10 can choose the wrong magnetic order in a metal."]}, "run_times": {"this_property": ["r²SCAN+rVV10 relaxation in a fixed cell, 5 runs (12 atoms, 256 k-points, spin-polarised): from 34 s (1 step) to 95 s (4 steps) on 16 vCPUs, summing to 5.7 min."]}}